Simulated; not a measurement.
{"title": "Later ligand exchange, on hydroxylated monoclinic ZrO₂(-111), with 4.5 bridging OH per nm²: first Zr(NEtMe)₄ binds at O–H and loses NEtMe as HNEtMe; and in this step the grafted group loses NEtMe as HNEtMe to another O–H", "sort": "later ligand exchange", "process": "Steps of this sort occur in a precursor's half-cycle of atomic layer deposition. These molecules and this surface are one of many combinations that were calculated for comparison, and need not be a working process.", "equation": "O–H* + O–Zr(NEtMe)₃* → (O)₂Zr(NEtMe)₂* + HNEtMe", "notation": "A star marks what is bound to the surface. The atoms before a grafted atom count the surface's hydrogens that its ligands have taken, and it may be bonded to more. NEtMe is ethylmethylamido.", "surface": "hydroxylated monoclinic ZrO₂(-111), with 4.5 bridging OH per nm², carrying the product of O–H* + Zr(NEtMe)₄ → O–Zr(NEtMe)₃* + HNEtMe. Its Zr atom is bonded to two O of the face's own", "molecules": ["Zr(NEtMe)₄, tetrakis(ethylmethylamido)zirconium (TEMAZ)", "HNEtMe, ethylmethylamine"], "series": [{"series": "on several surfaces: first Zr(NEtMe)₄ binds at X–H and loses NEtMe as HNEtMe; and in this step the grafted group loses NEtMe as HNEtMe to another X–H", "what_changes": "the surface", "here": "hydroxylated monoclinic ZrO₂(-111), with 4.5 bridging OH per nm²"}, {"series": "on hydroxylated monoclinic ZrO₂(-111), with 4.5 bridging OH per nm²: first ZrL₄ binds at O–H and loses L as HL; and in this step the grafted group loses L as HL to another O–H", "what_changes": "the ligand L", "here": "NEtMe"}, {"series": "on hydroxylated monoclinic ZrO₂(-111), with 4.5 bridging OH per nm²: Zr(NEtMe)₄ loses one NEtMe after another, the first as it arrives from the gas", "what_changes": "the number of ligands already lost", "here": 1}], "method": {"slab": "The slab was cut from the bulk crystal, with 3 trilayers, of which the lowest is held. Water was split on it, at places that were sought with the learned potential PET-MAD and ranked in r²SCAN+rVV10. Its back has the same ending, which is held too. The cell has r²SCAN+rVV10's own lattice constants. Every OH bridges two Zr, whereas half of those on the like face of HfO₂ are terminal, so the two differ in their sites as well as their cation. For this record DFT relaxed all but the 45 held atoms of the slab's 162 (Zr₃₇C₉H₃₅N₃O₇₈), in a periodic cell of 11.97 by 12.18 Å at 114° (1.33 nm²) that is 30 Å high.", "dft": "Plane-wave PAW DFT in our DFT code, with a cutoff of 540 eV (around which the plane waves fade out), the Γ point alone, Gaussian smearing of 0.01 eV and a dipole correction. Each gas is one molecule in a box, at the same cutoff. Structures were converged on r²SCAN+rVV10's own forces, to 0.03 eV/Å unless a doubt says otherwise, by our optimiser, in which a learned potential only chooses the next point. Each energy is then a single point with a search for lower electronic states, magnetic ones included. The values in HSE06-D3(BJ), rev-vdW-DF2, RPBE and ωB97M-V are such single points on r²SCAN+rVV10's structures, and not those methods' own minima or saddles. RPBE has no dispersion term, so can put a state that dispersion binds, as it does a large adsorbed molecule, far too high.", "search": "Paths were searched with the potential PET-MAD (PET-MAD-S 1.6, learned from r²SCAN without spin), with D3(BJ) added. From 24 choices of reacting atoms it relaxed 224 poses with the bonds half made, tried to climb from 32 of them to saddles, and drove the bonds from 20 other starts, and found 38 paths, repeats included. The choices were of these sorts: at an OH bonded to two Zr, with that group's own hydrogen; at an O atom bonded to three Zr, with the proton of a neighbour, an OH bonded to two Zr; with the proton of an OH bonded to two Zr, the Zr keeping the bonds that it has. A second learned potential made 192 further searches for saddles. The path that is given began as the second potential's proposal. 8 of the lowest paths were then tried in DFT. The record gives one that runs downhill from the gas if there is one, and otherwise the lowest, preferring those without side reactions. Each saddle has a negative curvature in DFT, and was followed down on both sides. A lower path, or another reaction altogether, may exist.", "zero_point_terms": "They are harmonic, from the vibrations of 17 atoms at and around the reacting bonds, with all the others held. Each is for r²SCAN+rVV10's own states, and needn't suit a method whose value is between others. None is given for a value whose free molecule isn't wholly among those atoms.", "warnings": "The optimiser's points go through the program's interface for dynamics, which can warn of a trajectory's energy whenever the search jumps to an unrelated structure. A real change of electronic state at a given structure shows against its single point, and is then listed as a doubt."}, "known_errors": ["This sort of step missed our check against measurements. Against 4 measured apparent activation energies, of silanes with silica's OH and of water with Al–CH₃, with zero-point terms added, r²SCAN+rVV10 was off by 0.27 eV on average (31% of their mean size), and too low in 2. On the same structures the error was 0.26 eV (30%) in HSE06-D3(BJ), 0.28 eV (33%) in rev-vdW-DF2, 0.48 eV (56%) in RPBE. Of 5 differences over 0.3 eV between those cases, r²SCAN+rVV10 had the right sign in 3, and was off by 0.45 eV (55%) on average. One reference was measured in supercritical CO₂, and one is our slope through two measured rates. No barrier of a metal precursor, or on a nitride, was checked. As a rough test of energies, one molecule's ligand exchanges in r²SCAN+rVV10 released this share of a whole cycle's measured heat, which includes the film's condensation: 72% for Al₂O₃.", "In 97 random steps of this kind, searched with one potential, a second search with twice the tries found a path more than 0.1 eV lower, or one with no barrier, in 16, where barriers averaged 0.9 eV. Three slower ones hadn't ended, and neither search can find a mechanism that wasn't among its routes.", "On our structures, mostly of non-metals, VASP's single points repeated 133 of r²SCAN+rVV10's barriers to 0.008 eV on average (1% of their mean size), and 159 reaction energies to 0.012 eV (1%). A finer k-mesh moved such values by under 0.01 eV on average (under 1%), and by 0.17 eV at most.", "Energies are electronic ones, extrapolated to no smearing, with no zero-point, thermal or entropy terms and no spin–orbit coupling. They hold for this slab and coverage, and the slab's size wasn't varied for this case."], "doubts": ["Some of these results are doubtful; see the notes after them."], "reacting_bonds": {"site_and_mechanism": "with the proton of an OH bonded to two Zr, the Zr keeping the bonds that it has", "bonds_to_form": ["H121–N153"], "bonds_to_break": ["O115–H121"], "bonds_free_to_break_or_stay": ["Zr105–N153", "Zr126–N153"]}, "outcome": "One saddle was found on the path. The path's largest rise is from the surface before the step to the products apart.", "values": [{"quantity": "barrier", "definition": "The energy of the saddle less that of the surface before the step.", "eV": {"r²SCAN+rVV10": 1.16, "HSE06-D3(BJ)": 1.23, "rev-vdW-DF2": 1.03, "RPBE": 0.62, "ωB97M-V": 1.36}, "agreement": "The slab's 4 methods with dispersion span 0.33 eV, or 28% of r²SCAN+rVV10's value.", "zero_point_term_to_add_eV": {"r²SCAN+rVV10": -0.14}}, {"quantity": "reverse barrier", "definition": "The energy of the saddle less that of the path's end.", "eV": {"r²SCAN+rVV10": 0.55, "HSE06-D3(BJ)": 0.56, "rev-vdW-DF2": 0.58, "RPBE": 0.66, "ωB97M-V": 0.63}, "agreement": "The slab's 4 methods with dispersion span 0.08 eV, or 15% of r²SCAN+rVV10's value.", "zero_point_term_to_add_eV": {"r²SCAN+rVV10": -0.19}}, {"quantity": "largest rise, with further reactions", "definition": "Each method's own largest rise from one state to a later one, between the reactants and the products, among the states that it calculated. In r²SCAN+rVV10 it's from the surface before the step to the products apart. It isn't that of the equation as written, since other bonds have changed too (in the surface after the step, Zr102–N141 parted).", "eV": {"r²SCAN+rVV10": 1.48, "HSE06-D3(BJ)": 1.47, "rev-vdW-DF2": 1.2, "RPBE": 0.62, "ωB97M-V": 1.66}, "agreement": "The slab's 4 methods with dispersion span 0.46 eV, or 31% of r²SCAN+rVV10's value."}, {"quantity": "reaction energy, with further reactions", "definition": "The energy of the products apart less that of the surface before the step. It's negative where the step releases energy. The surface after was relaxed from this path's end, and may not be in its lowest form. It isn't that of the equation as written, since other bonds have changed too (in the surface after the step, Zr102–N141 parted).", "eV": {"r²SCAN+rVV10": 1.48, "HSE06-D3(BJ)": 1.47, "rev-vdW-DF2": 1.2, "RPBE": -0.21, "ωB97M-V": 1.66}, "agreement": "The slab's 4 methods with dispersion agree on the sign, and span 0.46 eV, or 31% of r²SCAN+rVV10's value. RPBE, without dispersion, has the opposite sign to r²SCAN+rVV10."}, {"quantity": "reaction energy to the lowest product found", "definition": "The same equation's energy, to the lowest product found, which DFT relaxed from a like state that this or another case had reached on the same face. This case's series take this value. In it O96 is bonded to Zr92, Zr102 and Zr99; Zr102 is bonded to O118, O114, O96, O81, O108, O111 and O88; O115 is bonded to Zr92, Zr126 and Zr105; Zr126 is bonded to O118, O115, N129, O120 and N153.", "eV": {"r²SCAN+rVV10": 0.56, "HSE06-D3(BJ)": 0.64, "rev-vdW-DF2": 0.32, "RPBE": -1.3, "ωB97M-V": 0.64}, "agreement": "The slab's 4 methods with dispersion agree on the sign, and span 0.32 eV, or 57% of r²SCAN+rVV10's value. RPBE, without dispersion, has the opposite sign to r²SCAN+rVV10."}, {"quantity": "reaction energy before anything leaves", "definition": "The energy of the path's end less that of the surface before the step.", "eV": {"r²SCAN+rVV10": 0.62, "HSE06-D3(BJ)": 0.67, "rev-vdW-DF2": 0.45, "RPBE": -0.05, "ωB97M-V": 0.73}, "agreement": "The slab's 4 methods with dispersion agree on the sign, and span 0.28 eV, or 45% of r²SCAN+rVV10's value. RPBE, without dispersion, has the opposite sign to r²SCAN+rVV10.", "zero_point_term_to_add_eV": {"r²SCAN+rVV10": 0.05}}, {"quantity": "desorption energy of what leaves, with further reactions", "definition": "The energy of the products apart less that of the path's end. It includes the surface's relaxation afterwards, and no barrier to it was searched for. It isn't that of the equation as written, since other bonds have changed too (in the surface after the step, Zr102–N141 parted).", "eV": {"r²SCAN+rVV10": 0.86, "HSE06-D3(BJ)": 0.8, "rev-vdW-DF2": 0.75, "RPBE": -0.17, "ωB97M-V": 0.92}, "agreement": "The slab's 4 methods with dispersion agree on the sign, and span 0.17 eV, or 20% of r²SCAN+rVV10's value. RPBE, without dispersion, has the opposite sign to r²SCAN+rVV10."}], "rate_constants": {"about": "log₁₀ of rates in s⁻¹ over one saddle at one site, by harmonic transition-state theory. Each takes its method's energies, and r²SCAN+rVV10's quantum vibrations of the atoms that the zero-point terms cover, with those under 50 cm⁻¹ raised to that. The spread is that of the methods with dispersion. It isn't the whole error, since tunnelling, other paths, anharmonic motion and the other atoms' entropy are left out. None is given where a barrier is too low for the theory, or from a molecule that the method binds by under 3kT. They haven't been checked against measurements, and aren't rates of growth or etching.", "tables": [{"of": "From the surface before the step over the saddle. The products lie above this saddle, so the whole step can be far slower.", "rates": [{"celsius": 100, "log10_per_second": {"r²SCAN+rVV10": -0.8, "HSE06-D3(BJ)": -1.8, "rev-vdW-DF2": 0.9, "RPBE": 6.6, "ωB97M-V": -3.5}, "spread_in_decades": 4.4}, {"celsius": 200, "log10_per_second": {"r²SCAN+rVV10": 2.2, "HSE06-D3(BJ)": 1.4, "rev-vdW-DF2": 3.6, "RPBE": 8.0, "ωB97M-V": 0.0}, "spread_in_decades": 3.6}, {"celsius": 300, "log10_per_second": {"r²SCAN+rVV10": 4.1, "HSE06-D3(BJ)": 3.5, "rev-vdW-DF2": 5.3, "RPBE": 8.9, "ωB97M-V": 2.4}, "spread_in_decades": 2.9}, {"celsius": 400, "log10_per_second": {"r²SCAN+rVV10": 5.5, "HSE06-D3(BJ)": 5.0, "rev-vdW-DF2": 6.5, "RPBE": 9.6, "ωB97M-V": 4.0}, "spread_in_decades": 2.5}]}, {"of": "Backwards from the path's end over the saddle. The molecule can desorb instead, so this doesn't rank gases by how readily they react.", "rates": [{"celsius": 100, "log10_per_second": {"r²SCAN+rVV10": 7.9, "HSE06-D3(BJ)": 7.6, "rev-vdW-DF2": 7.4, "RPBE": null, "ωB97M-V": 6.7}, "spread_in_decades": 1.2}, {"celsius": 200, "log10_per_second": {"r²SCAN+rVV10": 9.0, "HSE06-D3(BJ)": 8.8, "rev-vdW-DF2": 8.6, "RPBE": null, "ωB97M-V": 8.1}, "spread_in_decades": 0.9}, {"celsius": 300, "log10_per_second": {"r²SCAN+rVV10": 9.7, "HSE06-D3(BJ)": 9.5, "rev-vdW-DF2": 9.4, "RPBE": null, "ωB97M-V": 9.0}, "spread_in_decades": 0.7}, {"celsius": 400, "log10_per_second": {"r²SCAN+rVV10": 10.2, "HSE06-D3(BJ)": 10.1, "rev-vdW-DF2": 10.0, "RPBE": null, "ωB97M-V": 9.6}, "spread_in_decades": 0.6}]}]}, "states": {"about": "All of these are r²SCAN+rVV10's, unless a key names another method. An atom's number is its place in the cell, and a bonded neighbour is any atom within about 1.3 times the sum of the covalent radii, which at a saddle can be a mere contact. Energies count from the surface before the step, with any arriving gas far away. An imaginary wavenumber is from DFT's curvature along a direction that the optimiser's model gave, so its size is a lower limit. A slab's gap and edges are those of the whole thin slab at its k-points, surface states and underside included, so they aren't the material's own. Where a molecule has no bound empty level, its LUMO is a state of its box. The dipole is the whole cell's, and is positive where its positive end is on top.", "in_order": [{"state": "the surface before the step", "is": "a minimum", "energy_eV": 0.0, "lengths_Å": {"H121–N153": 3.1, "O115–H121": 0.96, "Zr105–N153": 2.44, "Zr126–N153": 2.23}, "bonded_neighbours_Å": {"Zr105": "O84 2.09, O110 2.12, O112 2.15, O85 2.21, O108 2.22, O115 2.23, N153 2.44", "O115": "H121 0.96, Zr92 2.17, Zr105 2.23", "H121": "O115 0.96", "Zr126": "O118 1.91, O108 2.24, N129 2.09, N141 2.18, N153 2.23", "N153": "C152 1.48, C154 1.48, Zr126 2.23, Zr105 2.44"}, "bader_charges_e": {"Zr105": 2.67, "O115": -1.27, "H121": 0.57, "Zr126": 2.46, "N153": -1.25}, "gap_eV": {"r²SCAN+rVV10": 3.07, "HSE06-D3(BJ)": 4.06}, "band_edges_from_the_vacuum_eV": {"r²SCAN+rVV10": {"highest_filled": -4.89, "lowest_empty": -1.81}, "HSE06-D3(BJ)": {"highest_filled": -5.48, "lowest_empty": -1.42}}, "dipole_e_Å": 0.23}, {"state": "the path's start", "is": "a minimum", "energy_eV": 0.01, "lengths_Å": {"H121–N153": 3.08, "O115–H121": 0.96, "Zr105–N153": 2.43, "Zr126–N153": 2.23}}, {"state": "the saddle", "is": "a saddle", "energy_eV": 1.16, "lengths_Å": {"H121–N153": 1.37, "O115–H121": 1.17, "Zr105–N153": 3.28, "Zr126–N153": 2.24}, "angles_deg": {"O115–H121–N153": 173, "Zr105–N153–H121": 44, "Zr126–N153–H121": 101}, "imaginary_wavenumber_per_cm": 832, "bonded_neighbours_Å": {"Zr105": "O84 1.95, O110 2.11, O115 2.13, O85 2.18, O108 2.20, O112 2.21", "O115": "H121 1.17, Zr92 2.08, Zr105 2.13", "H121": "O115 1.17", "Zr126": "O118 1.94, O108 2.24, N129 2.08, N141 2.15, N153 2.24, C142 2.85", "N153": "C154 1.47, C152 1.47, Zr126 2.24"}, "bader_charges_e": {"Zr105": 2.65, "O115": -1.3, "H121": 0.56, "Zr126": 2.46, "N153": -1.24}, "gap_eV": {"r²SCAN+rVV10": 3.23, "HSE06-D3(BJ)": 4.19}, "dipole_e_Å": 0.32}, {"state": "the path's end", "is": "a minimum", "energy_eV": 0.62, "lengths_Å": {"H121–N153": 1.04, "O115–H121": 3.41, "Zr105–N153": 3.22, "Zr126–N153": 2.41}, "bonded_neighbours_Å": {"Zr105": "O84 1.95, O115 2.00, O110 2.11, O108 2.21, O112 2.27, O85 2.27", "O115": "Zr105 2.00, Zr92 2.01", "H121": "N153 1.04", "Zr126": "O118 1.87, O108 2.17, N129 2.10, N141 2.19, N153 2.41, C142 2.80", "N153": "H121 1.04, C154 1.49, C152 1.49, Zr126 2.41"}, "bader_charges_e": {"Zr105": 2.62, "O115": -1.25, "H121": 0.41, "Zr126": 2.45, "N153": -1.16}, "gap_eV": {"r²SCAN+rVV10": 3.55, "HSE06-D3(BJ)": 4.55}, "dipole_e_Å": 0.52}, {"state": "the surface after the step", "is": "a minimum", "bonded_neighbours_Å": {"Zr105": "O84 2.02, O115 2.03, O110 2.07, O112 2.22, O85 2.30, O108 2.36, N129 2.66", "O115": "Zr92 1.99, Zr105 2.03", "Zr126": "O118 1.90, O108 1.99, N141 2.07, N129 2.12"}, "bader_charges_e": {"Zr105": 2.63, "O115": -1.25, "Zr126": 2.4}, "gap_eV": {"r²SCAN+rVV10": 3.87, "HSE06-D3(BJ)": 4.86}, "band_edges_from_the_vacuum_eV": {"r²SCAN+rVV10": {"highest_filled": -5.46, "lowest_empty": -1.59}, "HSE06-D3(BJ)": {"highest_filled": -6.07, "lowest_empty": -1.21}}, "dipole_e_Å": 0.44, "other_bonds_since_the_reactants": "Zr105–N129 formed, and Zr102–N141 parted"}, {"state": "the leaving gas", "is": "a molecule of C₃H₉N", "lengths_Å": {"H121–N153": 1.01}, "bonded_neighbours_Å": {"H121": "N153 1.01", "N153": "H121 1.01, C154 1.45, C152 1.45"}, "bader_charges_e": {"H121": 0.33, "N153": -1.03}, "homo_lumo_gap_eV": {"r²SCAN+rVV10": 5.15, "HSE06-D3(BJ)": 5.6}}]}, "structures": {"about": "Positions in Å of the reacting groups and the atoms that hold them, with the vacuum along +z. The slab is periodic in its plane, so two bonded atoms may be printed a cell apart. The minima and saddles are r²SCAN+rVV10's.", "the path's start": "O84 0.45 10.18 13.22; O85 -2.37 10.99 13.55; Zr92 2.20 9.18 14.00; Zr105 -0.57 11.05 14.83; O108 -1.48 9.05 15.11; O110 0.86 12.60 14.80; O112 -1.66 12.88 15.08; O115 1.20 10.01 15.73; O118 -3.78 8.95 16.39; H121 1.76 10.59 16.26; Zr126 -2.08 8.93 17.24; N129 -2.59 8.97 19.27; N141 -1.05 7.01 17.04; C142 0.30 7.33 17.52; C151 0.65 12.45 18.16; C152 -0.09 11.11 18.19; N153 -1.16 10.96 17.18; C154 -2.30 11.81 17.59; H155 1.41 12.47 18.94; H156 -0.03 13.28 18.34; H157 1.13 12.62 17.20; H158 -0.53 10.99 19.19; H159 0.63 10.30 18.07; H160 -2.08 12.88 17.47; H161 -2.57 11.62 18.63; H162 -3.18 11.61 16.97", "the saddle": "O84 0.50 10.31 13.11; O85 -2.37 10.99 13.51; Zr92 2.19 9.23 14.09; Zr105 -0.49 11.04 14.62; O108 -1.43 9.13 15.19; O110 0.85 12.66 14.78; O112 -1.67 12.85 15.11; O115 1.10 10.07 15.65; O118 -3.66 9.15 16.48; H121 0.53 10.11 16.68; Zr126 -1.94 8.86 17.35; N129 -2.80 8.92 19.24; N141 -1.15 6.88 17.08; C142 0.24 7.03 17.53; C151 1.95 11.17 18.62; C152 0.78 10.22 18.86; N153 -0.24 10.26 17.79; C154 -0.93 11.56 17.80; H155 2.68 11.06 19.42; H156 1.63 12.21 18.60; H157 2.44 10.95 17.67; H158 0.31 10.45 19.82; H159 1.16 9.20 18.92; H160 -0.33 12.37 17.38; H161 -1.22 11.84 18.82; H162 -1.86 11.53 17.21", "the path's end": "O84 0.49 10.31 13.08; O85 -2.39 11.02 13.49; Zr92 2.15 9.25 14.12; Zr105 -0.43 11.02 14.65; O108 -1.56 9.20 15.21; O110 0.85 12.68 14.81; O112 -1.67 12.84 15.19; O115 1.05 10.06 15.60; O118 -3.87 8.91 16.42; H121 -1.60 11.85 16.77; Zr126 -2.20 8.95 17.27; N129 -2.71 8.87 19.30; N141 -1.09 7.08 17.02; C142 0.21 7.55 17.50; C151 0.12 12.87 18.41; C152 -0.39 11.44 18.37; N153 -1.67 11.27 17.62; C154 -2.83 11.88 18.31; H155 1.06 12.91 18.96; H156 -0.58 13.54 18.91; H157 0.31 13.23 17.40; H158 -0.57 11.05 19.38; H159 0.36 10.80 17.89; H160 -2.70 12.96 18.41; H161 -2.94 11.43 19.30; H162 -3.73 11.70 17.73"}, "notes_on_the_results": {"doubts": ["By the surface after the step, Zr102–N141 parted too. The equation doesn't show that, and the energies include it.", "This path's product lies 0.9 eV above the lowest that was found in r²SCAN+rVV10, so the rise to it is this path's alone, and the step's may be far lower."]}, "run_times": ["search for the lowest product with the learned potential PET-MAD and D3(BJ), 2 runs (162 to 175 atoms): 705 to 983 s each on 16 vCPUs (AMD EPYC).", "first guesses at the step's saddles with the learned potential PET-MAD and D3(BJ), 2 runs (162 to 175 atoms): 649 to 921 s each on 16 vCPUs (AMD EPYC, Intel Xeon).", "relaxations with a learned potential, and not DFT, 2 runs (149 to 162 atoms): 23 to 61 s each on one shared H100.", "checks of the proposed structures with the learned potential PET-MAD and D3(BJ), 3 runs (162 to 175 atoms): 76 to 565 s each on 8 vCPUs (AMD EPYC, Intel Xeon).", "r²SCAN+rVV10 relaxation in our DFT code, with the learned potential PET-MAD choosing the steps, 13 runs (126 to 162 atoms): 37 to 273 s each on 16 vCPUs (AMD EPYC, Intel Xeon).", "r²SCAN+rVV10 single point in our DFT code, with a search for lower electronic states, 17 runs (126 to 162 atoms): 74 to 595 s each on 16 vCPUs (AMD EPYC, Intel Xeon, Intel Xeon 6975P-C).", "r²SCAN+rVV10 relaxation of a molecule in our DFT code, with the learned potential PET-MAD choosing the steps (49 atoms): 73 s on 16 vCPUs (AMD EPYC).", "r²SCAN+rVV10 single point of a molecule in our DFT code, with a search for lower electronic states (49 atoms): 75 s on 16 vCPUs (AMD EPYC).", "relaxations with the learned potential PET-MAD and D3(BJ), 2 runs (149 to 162 atoms): 154 to 322 s each on 16 vCPUs (AMD EPYC).", "search for the step's paths with the learned potential PET-MAD and D3(BJ) (162 atoms): 6,234 s on 16 vCPUs (AMD EPYC).", "searches for saddles and their ends with a learned potential, and not DFT, 3 runs (162 atoms): 32 to 239 s each on one shared H100.", "turning groups about their bonds, with no energies: 4 s on 4 vCPUs (AMD EPYC).", "r²SCAN+rVV10 search for saddles and their ends in our DFT code, with the learned potential PET-MAD choosing the steps (162 atoms): 9,530 s on 16 vCPUs (Intel Xeon).", "r²SCAN+rVV10 relaxation of a molecule in our DFT code, with the learned potential PET-MAD choosing the steps, 2 runs (13 atoms): 39 to 52 s each on 8 vCPUs (Intel Xeon).", "r²SCAN+rVV10 single point of a molecule in our DFT code, with a search for lower electronic states, 2 runs (13 atoms): 49 to 64 s each on 8 vCPUs (Intel Xeon).", "rev-vdW-DF2 single point in our DFT code, with a search for lower electronic states, 2 runs (149 to 162 atoms): 61 to 80 s each on 16 vCPUs (AMD EPYC).", "RPBE single point in our DFT code, with a search for lower electronic states, 2 runs (149 to 162 atoms): 48 to 77 s each on 16 vCPUs (AMD EPYC).", "HSE06-D3(BJ) single point in our DFT code, with a search for lower electronic states (149 atoms): 32 s on one H100.", "ωB97M-V single point in our DFT code, with a search for lower electronic states (149 atoms): 54 s on one H100.", "rev-vdW-DF2 single point of a molecule in our DFT code, with a search for lower electronic states (13 atoms): 37 s on 8 vCPUs (Intel Xeon).", "RPBE single point of a molecule in our DFT code, with a search for lower electronic states (13 atoms): 17 s on 8 vCPUs (Intel Xeon).", "HSE06-D3(BJ) single point of a molecule in our DFT code, with a search for lower electronic states (13 atoms): 38 s on 8 vCPUs (Intel Xeon).", "ωB97M-V single point of a molecule in our DFT code, with a search for lower electronic states (13 atoms): 99 s on 8 vCPUs (Intel Xeon).", "HSE06-D3(BJ) single point in our DFT code, with a search for lower electronic states (162 atoms): 25 s on one H200.", "ωB97M-V single point in our DFT code, with a search for lower electronic states (162 atoms): 40 s on one H200.", "rev-vdW-DF2 single points on 3 structures in our DFT code, with a search for lower electronic states (162 atoms): 265 s on 16 vCPUs (AMD EPYC).", "RPBE single points on 3 structures in our DFT code, with a search for lower electronic states (162 atoms): 201 s on 16 vCPUs (AMD EPYC).", "HSE06-D3(BJ) single points on 3 structures in our DFT code, with a search for lower electronic states (162 atoms): 1,262 s on 16 vCPUs (AMD EPYC).", "ωB97M-V single points on 3 structures in our DFT code, with a search for lower electronic states (162 atoms): 132 s on one H100.", "r²SCAN+rVV10 force constants by finite differences in our DFT code, 4 runs (149 to 162 atoms): 551 to 1,128 s each on 16 vCPUs (AMD EPYC).", "r²SCAN+rVV10 force constants by finite differences in our DFT code (13 atoms): 186 s on 8 vCPUs (AMD EPYC)."]}